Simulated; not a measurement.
{"fragment": "RuCl4", "formula": "RuCl4", "covered_by": "H*, 18 in the cell, or 16.7 a nm²", "face": "RuAl(100)", "about": "Part of a network of reactions for the thermal atomic layer deposition of RuAl on itself. The slab was cut from the crystal at rev-vdW-DF2's lattice (a = 2.993 Å), and is 8.8 Å thick, with its lowest 57% of atoms held and Al outermost. In rev-vdW-DF2 it had the lowest surface energy of 8 endings of 5 low-index faces that aren't polar, each in its smallest cell, at chemical potentials midway between those of the film's equilibria with its two neighbouring solids. In rev-vdW-DF2's tests of this slab with Cl, CO and an adatom, a finer k-mesh than the energies' moved an energy of adsorption by up to 0.02 eV (0.9%), a wider cell (where the site was the same) by 0.02 eV (0.9%), and more held layers by 0.02 eV (1.2%), where the percentages are of those energies' mean size.", "method": "Plane-wave PAW DFT in our DFT code. rev-vdW-DF2 made the structures and vibrations, from starts that learned potentials proposed, and r²SCAN+rVV10, optB88-vdW and RPBE are single points on those structures. optB88-vdW is close kin to rev-vdW-DF2, so their agreement shows little. RPBE has no dispersion, so it binds large fragments too weakly, to the slab and to each other. A star marks what is adsorbed. Energies are electronic, with no zero-point energy unless they say so. PET-MAD ran with D3 dispersion. The slab is Al48Ru36, with its lowest 48 atoms held, in a cell of 1.07 nm² by 25 Å, with a dipole correction. Its k-mesh is 2×2 shifted for structures and 3×3 for energies, which are extrapolated from a Gaussian smearing of 0.2 eV. Each energy had a search for lower electronic states. rev-vdW-DF2's also tested for a magnet, and the other methods have spin only where it found one. In a bond or a structure the slab's atoms are marked (s) and the layer's (l), and z is from the slab's highest atom under the layer alone. Atoms count as bonded within 1.22 times the sum of their covalent radii plus 0.1 Å, and hollows of different stacking aren't told apart. Wavenumbers are with the slab held still, so by the reduced mass the stretch of a bond to one of its atoms is too low, by up to about half where that atom is much the lighter. The layer is held still too, so the stretch of a heavy atom's bond to one of its light atoms can be several times too low. The layer's copies are spectators, and whatever the equation names is added to them. Every structure has that same count, which stay whole on the slab but are arranged anew, and its energy is taken against the layer alone, as its own search arranged it, which needn't be the lowest way. What is added can squeeze the spectators into the rest of a small cell, which can cost more than on a wide face at this coverage. Only a metal atom that is added, bare or in a complex, may bond to spectators, and not if one of its ligands is their like. Any other bond to one counts as another species, and so as another step. Whether such a layer would form, or last at a process's temperature, isn't tested here.", "the_layer_alone_in_rev-vdW-DF2": {"copies_by_their_bonds": {"H to 1 Ru": 10, "H to 1 Al": 8}}, "known_errors": ["Against 9 binding energies of H, O and small molecules on Ru, Rh and Ir, derived from measurements, the mean absolute error was 0.33 eV (29% of the mean size) in rev-vdW-DF2, 0.49 (43%) in r²SCAN+rVV10, 0.33 (29%) in optB88-vdW and 0.29 (25%) in RPBE. In rev-vdW-DF2, all of them were too strong. RPBE's error is mostly that of NH₃ and two alkanes, which it binds too weakly or not at all. In rev-vdW-DF2, 7 differences between them of over 0.2 eV (0.61 on average) were 25% off, and 100% had the right sign. So rev-vdW-DF2 missed our pass mark (0.2 eV and 25%, with differences under 50% off and 85% right in sign). Trends between faces are barely tested. No measured case had a halogen, a precursor or a large ligand, or was on Mo or a compound.", "In all 26 whole reactions that were checked against tabulated enthalpies (of metal halides, carbonyls and RuO₄), all four methods put the way from the gaseous precursor to the film too far uphill, by a mean 1.6 to 1.9 eV a molecule (47% to 57% of the mean size). Their spread doesn't show this error, and how it's shared among the steps is unknown.", "That check is of clean faces. Among spectators only two values were checked, water's binding among O on Ru and CO's barrier to burning among O on Rh (with 0.44 of a layer, against the measured 0.5), and the mean absolute error was 0.18 eV (20% of the mean size) in rev-vdW-DF2, 0.33 (37%) in r²SCAN+rVV10, 0.18 (21%) in optB88-vdW and 0.27 (30%) in RPBE. These are too few for a pass.", "A lower arrangement may exist. A fragment that is no step's reactant has seldom had such a start.", "Of 161 random states and tops on covered faces, a search twice as long from another seed found one lower by over 0.1 eV for 29 (18%), by 1.12 eV at most, and only a higher one for 25. It found one for 1 of the 2 that had none.", "In 14 random cases with no spin in the narrower cells, VASP's r²SCAN+rVV10 gave the saddles' heights over their two ends within 0.008 eV of this program's on average (1.0% of their mean size), and 0.04 eV at worst."], "search": "The learned potential PET-MAD relaxed 56 starts, and then 32 changes to the lowest. The starts brought the free molecule down onto the layer or into a hole in it, or took its poses from the clean face, so a lower form may lie behind a barrier. Some were set aside, as it broke up (8 starts). Another learned potential relaxed the lowest again. DFT relaxed 4 of the proposed structures.", "reaction": "RuCl4(g) → RuCl4*", "its_energy_eV": {"covered": {"rev-vdW-DF2": -7.1, "r²SCAN+rVV10": -7.78, "optB88-vdW": -7.05, "RPBE": -5.19, "range": "2.59 eV, 38% of their mean size (0.73 eV without RPBE)", "signs": "agree"}, "clean": {"rev-vdW-DF2": -6.84, "r²SCAN+rVV10": -7.04, "optB88-vdW": -6.94, "RPBE": -5.5}}, "rise_from_the_clean_face_eV": {"rev-vdW-DF2": -0.26, "r²SCAN+rVV10": -0.74, "optB88-vdW": -0.11, "RPBE": 0.31, "range": "1.05 eV, 296% of their mean size (0.63 eV without RPBE)", "signs": "differ, but only by RPBE's"}, "in_rev-vdW-DF2": {"bonded": "Ru to 1 Al; Cl to 1 Al (×4)", "bonded_on_the_clean_face": "Ru to 4 Al; Cl to 1 Al (×4)", "bonds_to_the_slab_Å": {"Ru1–Al(s)": [2.33], "Cl2–Al(s)": [2.29], "Cl3–Al(s)": [2.29], "Cl4–Al(s)": [2.3], "Cl5–Al(s)": [2.29]}, "own_bonds_Å": {"Ru1–Cl2": 2.42, "Ru1–Cl3": 2.42, "Ru1–Cl4": 2.42, "Ru1–Cl5": 2.42}, "bader_charge_e": -2.46, "bader_charges_e": {"Ru1": 0.13, "Cl2": -0.65, "Cl3": -0.66, "Cl4": -0.64, "Cl5": -0.65}, "work_function_eV": {"the_layer_alone": 5.74, "with_it": 5.62}, "moment_of_the_cell_μB": 0.59, "to_the_nearest_spectators_Å": ["Ru1–H(l) 2.95", "Ru1–H(l) 2.95", "Ru1–H(l) 2.95"], "structure_Å": "Ru1 0.00 0.00 2.10; Cl2 1.34 2.01 2.12; Cl3 2.02 -1.34 2.12; Cl4 -2.01 1.34 2.11; Cl5 -1.34 -2.01 2.12; Al(s) 0.00 0.00 -0.22; Al(s) 1.63 2.43 -0.12; Al(s) 2.42 -1.62 -0.12; Al(s) -2.44 1.63 -0.13; Al(s) -1.62 -2.44 -0.12; H(l) -2.14 -0.43 0.13; H(l) -0.42 2.15 0.13; H(l) 0.43 -2.15 0.12"}, "notes": ["Each method takes the free molecule at its own lowest spin, with 0 unpaired electrons in rev-vdW-DF2, but 4 in r²SCAN+rVV10. On the surface they all began from rev-vdW-DF2's spin, so one that favours another may bind it too weakly, by up to several tenths of an eV."], "doubts": ["Some of these results are doubtful; see the notes after them."], "notes_on_the_results": {"doubts": ["On PET-MAD 8 of 56 starts of RuCl4* broke up, so it may split where it reaches the slab, as most of those starts put it in a ready hole in the layer. Its state is only the lowest that stayed whole."]}, "run_times": ["a search for a fragment's layers with the learned potential PET-MAD (109 atoms): 948 s on 16 vCPUs (AMD EPYC).", "anneals by molecular dynamics, and relaxations with a learned potential, and not DFT (102 atoms): 107 s on one shared H100.", "relaxations with a learned potential, and not DFT, 2 runs (102 to 107 atoms): 1 s each on one shared H100.", "rev-vdW-DF2 relaxation of a slab in our DFT code, 9 runs (102 to 107 atoms): 36 to 375 s each on 16 vCPUs (AMD EPYC, Intel Xeon).", "rev-vdW-DF2 single point on a slab in our DFT code, with a search for lower electronic states, 5 runs (102 to 107 atoms): 15 to 637 s each on 16 vCPUs (AMD EPYC, Intel Xeon).", "a search for a fragment's poses with the learned potential PET-MAD (89 atoms): 289 s on 16 vCPUs (AMD EPYC).", "a search for a fragment's poses among spectators with the learned potential PET-MAD (107 atoms): 823 s on 16 vCPUs (AMD EPYC).", "r²SCAN+rVV10 single point on a slab in our DFT code, with a search for lower electronic states, 2 runs (102 atoms): 139 to 147 s each on 16 vCPUs (AMD EPYC).", "optB88-vdW single point on a slab in our DFT code, with a search for lower electronic states, 2 runs (102 atoms): 47 to 51 s each on 16 vCPUs (AMD EPYC).", "RPBE single point on a slab in our DFT code, with a search for lower electronic states, 2 runs (102 atoms): 24 to 36 s each on 16 vCPUs (AMD EPYC, Intel Xeon).", "rev-vdW-DF2 single point on a slab in our DFT code, with a search for lower electronic states, 2 runs (107 atoms): 165 to 205 s each on 32 vCPUs (AMD EPYC).", "rev-vdW-DF2 force constants of an adsorbate by finite differences in our DFT code (107 atoms): 1,153 s on 16 vCPUs (Intel Xeon).", "r²SCAN+rVV10 single point on a slab in our DFT code, with a search for lower electronic states, 2 runs (107 atoms): 283 to 394 s each on 32 vCPUs (Intel Xeon).", "optB88-vdW single point on a slab in our DFT code, with a search for lower electronic states, 2 runs (107 atoms): 182 to 226 s each on 32 vCPUs (AMD EPYC, Intel Xeon).", "RPBE single point on a slab in our DFT code, with a search for lower electronic states, 2 runs (107 atoms): 106 to 177 s each on 32 vCPUs (AMD EPYC, Intel Xeon).", "rev-vdW-DF2 relaxation with a molecule's height held in our DFT code, with the learned potential PET-MAD choosing the steps (107 atoms): 326 s on 16 vCPUs (AMD EPYC)."]}